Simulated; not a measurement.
{"formula": "C9H20Cl4N4O2Si", "space_group": "P2_1", "property": "electric field gradients and quadrupole couplings", "method": {"name": "r²SCAN+rVV10", "program": "dft", "known_error": "In our tests on 74 crystals, 83 quadrupole couplings of various elements lay typically 10% from the measured ones, and within 25% four times in five, though small ones can be far off."}, "notes": ["The gradients are for atoms at rest. Vzz is the tensor's principal value of largest size. A coupling is the size of eQVzz/h, for the isotope's tabulated quadrupole moment Q (Stone, IAEA, INDC(NDS)-0833, 2021). A site's number counts its element's sites in the structure's order.", "Our tests had no ²H, and no ¹⁴N in a molecule. Where water or a CH₃, NH₃ or NH₄ group turns, a measured coupling is an average, and can be far smaller.", "The remaining notes are on the crystal's structure and ground state.", "In a crystal of molecules, the gap in r²SCAN+rVV10 was typically 35 to 45% narrower than by G₀W₀ in our tests."], "caution": "Some of these results are doubtful; see the notes after them.", "structure": {"cell": {"a": 6.032, "b": 21.054, "c": 6.543, "beta": 99.34}, "sites": [["N", "2a", 0.0093, 0, 0.2825], ["N", "2a", 0.0363, 0.2321, 0.4331], ["N", "2a", 0.1226, 0.4872, 0.5534], ["N", "2a", 0.0937, 0.2947, 0.3614], ["H", "2a", -0.06, 0.3552, 0.1221], ["H", "2a", 0.146, 0.775, 0.9028], ["H", "2a", 0.0782, 0.5832, 0.4712], ["H", "2a", 0.1048, 0.9259, 0.6205], ["H", "2a", 0.1226, 0.0295, 0.6674], ["H", "2a", 0.0898, 0.6988, 0.3149], ["H", "2a", 0.1582, 0.5319, 0.2746], ["H", "2a", 0.115, 0.9629, 0.033], ["H", "2a", 0.1745, 0.4222, 0.3263], ["H", "2a", 0.2443, 0.8246, 0.7151], ["H", "2a", 0.2467, 0.2567, 0.1206], ["H", "2a", 0.3922, 0.5443, 0.6859], ["H", "2a", 0.4108, 0.4642, 0.773], ["H", "2a", 0.4624, 0.2821, 0.7317], ["H", "2a", 0.3436, 0.3338, 0.2105], ["H", "2a", 0.4932, 0.3552, 0.8692], ["H", "2a", 0.4621, 0.4838, 0.5152], ["H", "2a", 0.4258, 0.2646, 0.3629], ["H", "2a", 0.4591, 0.5594, 0.0731], ["H", "2a", 0.5401, 0.3516, 0.6101], ["Si", "2a", 0.1359, 0.3534, 0.6304], ["C", "2a", 0.1028, 0.8139, 0.7935], ["C", "2a", 0.0536, 0.5373, 0.3946], ["C", "2a", 0.032, 0.7395, 0.3935], ["C", "2a", 0.0725, 0.4234, 0.4503], ["C", "2a", 0.0176, 0.9534, 0.1569], ["C", "2a", 0.367, 0.495, 0.6388], ["C", "2a", 0.291, 0.287, 0.2567], ["C", "2a", 0.4351, 0.3334, 0.7183], ["C", "2a", 0.5031, 0.6097, 0.0703], ["O", "2a", 0.0706, 0.3968, 0.8433], ["O", "2a", 0.0375, 0.7949, 0.2988], ["Cl", "2a", 0.241, 0.1154, 0.0273], ["Cl", "2a", 0.2892, 0.6522, 0.9077], ["Cl", "2a", 0.4647, 0.1379, 0.6705], ["Cl", "2a", 0.471, 0.9518, 0.8331]], "relaxed_in": "r²SCAN+rVV10", "starting_structure": "a measured one from the Crystallography Open Database"}, "values": {"sites": {"N1": {"Vzz_1e21_V_per_m2": 10.4, "asymmetry": 0.56, "isotope": "14N", "quadrupole_coupling_size_MHz": 5.16, "highest_NQR_line_MHz": 4.6}, "N2": {"Vzz_1e21_V_per_m2": 8.45, "asymmetry": 0.87, "isotope": "14N", "quadrupole_coupling_size_MHz": 4.18, "highest_NQR_line_MHz": 4.05}, "N3": {"Vzz_1e21_V_per_m2": 3.07, "asymmetry": 0.14, "isotope": "14N", "quadrupole_coupling_size_MHz": 1.52, "highest_NQR_line_MHz": 1.19}, "N4": {"Vzz_1e21_V_per_m2": -7.7, "asymmetry": 0.57, "isotope": "14N", "quadrupole_coupling_size_MHz": 3.81, "highest_NQR_line_MHz": 3.4}, "H1": {"Vzz_1e21_V_per_m2": 2.77, "asymmetry": 0.08, "isotope": "2H", "quadrupole_coupling_size_MHz": 0.191, "highest_NQR_line_MHz": 0.147}, "H2": {"Vzz_1e21_V_per_m2": 2.75, "asymmetry": 0.08, "isotope": "2H", "quadrupole_coupling_size_MHz": 0.19, "highest_NQR_line_MHz": 0.146}, "H3": {"Vzz_1e21_V_per_m2": 2.76, "asymmetry": 0.09, "isotope": "2H", "quadrupole_coupling_size_MHz": 0.191, "highest_NQR_line_MHz": 0.148}, "H4": {"Vzz_1e21_V_per_m2": 2.46, "asymmetry": 0.13, "isotope": "2H", "quadrupole_coupling_size_MHz": 0.17, "highest_NQR_line_MHz": 0.133}, "H5": {"Vzz_1e21_V_per_m2": 2.66, "asymmetry": 0.09, "isotope": "2H", "quadrupole_coupling_size_MHz": 0.184, "highest_NQR_line_MHz": 0.142}, "H6": {"Vzz_1e21_V_per_m2": 2.75, "asymmetry": 0.08, "isotope": "2H", "quadrupole_coupling_size_MHz": 0.19, "highest_NQR_line_MHz": 0.146}, "H7": {"Vzz_1e21_V_per_m2": 2.71, "asymmetry": 0.08, "isotope": "2H", "quadrupole_coupling_size_MHz": 0.187, "highest_NQR_line_MHz": 0.144}, "H8": {"Vzz_1e21_V_per_m2": 2.53, "asymmetry": 0.09, "isotope": "2H", "quadrupole_coupling_size_MHz": 0.175, "highest_NQR_line_MHz": 0.135}, "H9": {"Vzz_1e21_V_per_m2": 2.53, "asymmetry": 0.12, "isotope": "2H", "quadrupole_coupling_size_MHz": 0.175, "highest_NQR_line_MHz": 0.137}, "H10": {"Vzz_1e21_V_per_m2": 2.77, "asymmetry": 0.08, "isotope": "2H", "quadrupole_coupling_size_MHz": 0.192, "highest_NQR_line_MHz": 0.147}, "H11": {"Vzz_1e21_V_per_m2": 2.72, "asymmetry": 0.08, "isotope": "2H", "quadrupole_coupling_size_MHz": 0.188, "highest_NQR_line_MHz": 0.145}, "H12": {"Vzz_1e21_V_per_m2": 2.79, "asymmetry": 0.09, "isotope": "2H", "quadrupole_coupling_size_MHz": 0.193, "highest_NQR_line_MHz": 0.149}, "H13": {"Vzz_1e21_V_per_m2": 2.61, "asymmetry": 0.1, "isotope": "2H", "quadrupole_coupling_size_MHz": 0.181, "highest_NQR_line_MHz": 0.14}, "H14": {"Vzz_1e21_V_per_m2": 2.83, "asymmetry": 0.02, "isotope": "2H", "quadrupole_coupling_size_MHz": 0.196, "highest_NQR_line_MHz": 0.148}, "H15": {"Vzz_1e21_V_per_m2": 2.58, "asymmetry": 0.09, "isotope": "2H", "quadrupole_coupling_size_MHz": 0.179, "highest_NQR_line_MHz": 0.138}, "H16": {"Vzz_1e21_V_per_m2": 2.73, "asymmetry": 0.03, "isotope": "2H", "quadrupole_coupling_size_MHz": 0.188, "highest_NQR_line_MHz": 0.143}, "H17": {"Vzz_1e21_V_per_m2": 2.54, "asymmetry": 0.08, "isotope": "2H", "quadrupole_coupling_size_MHz": 0.175, "highest_NQR_line_MHz": 0.135}, "H18": {"Vzz_1e21_V_per_m2": 2.8, "asymmetry": 0.07, "isotope": "2H", "quadrupole_coupling_size_MHz": 0.194, "highest_NQR_line_MHz": 0.149}, "H19": {"Vzz_1e21_V_per_m2": 2.32, "asymmetry": 0.02, "isotope": "2H", "quadrupole_coupling_size_MHz": 0.16, "highest_NQR_line_MHz": 0.121}, "H20": {"Vzz_1e21_V_per_m2": 2.86, "asymmetry": 0.03, "isotope": "2H", "quadrupole_coupling_size_MHz": 0.197, "highest_NQR_line_MHz": 0.149}, "Si": {"Vzz_1e21_V_per_m2": -6.46, "asymmetry": 0.75}, "C1": {"Vzz_1e21_V_per_m2": 3.56, "asymmetry": 0.13}, "C2": {"Vzz_1e21_V_per_m2": 4.17, "asymmetry": 0.11}, "C3": {"Vzz_1e21_V_per_m2": -3.6, "asymmetry": 0.47}, "C4": {"Vzz_1e21_V_per_m2": 4.6, "asymmetry": 0.3}, "C5": {"Vzz_1e21_V_per_m2": -3.75, "asymmetry": 0.66}, "C6": {"Vzz_1e21_V_per_m2": 4.46, "asymmetry": 0.14}, "C7": {"Vzz_1e21_V_per_m2": 3.36, "asymmetry": 0.09}, "C8": {"Vzz_1e21_V_per_m2": -0.7, "asymmetry": 0.88}, "C9": {"Vzz_1e21_V_per_m2": -4.5, "asymmetry": 0.06}, "O1": {"Vzz_1e21_V_per_m2": 13.7, "asymmetry": 0.52, "isotope": "17O", "quadrupole_coupling_size_MHz": 8.46, "highest_NQR_line_MHz": 2.42}, "O2": {"Vzz_1e21_V_per_m2": 12.6, "asymmetry": 0.3, "isotope": "17O", "quadrupole_coupling_size_MHz": 7.82, "highest_NQR_line_MHz": 2.3}, "Cl1": {"Vzz_1e21_V_per_m2": 38.2, "asymmetry": 0.03, "Vzz_axis": "towards a neighbouring C", "isotope": "35Cl", "quadrupole_coupling_size_MHz": 75.4, "highest_NQR_line_MHz": 37.7}, "Cl2": {"Vzz_1e21_V_per_m2": 37.6, "asymmetry": 0.04, "Vzz_axis": "towards a neighbouring C", "isotope": "35Cl", "quadrupole_coupling_size_MHz": 74.3, "highest_NQR_line_MHz": 37.2}, "Cl3": {"Vzz_1e21_V_per_m2": 37.6, "asymmetry": 0.03, "Vzz_axis": "towards a neighbouring C", "isotope": "35Cl", "quadrupole_coupling_size_MHz": 74.4, "highest_NQR_line_MHz": 37.2}, "Cl4": {"Vzz_1e21_V_per_m2": 1.19, "asymmetry": 0.92, "Vzz_axis": "towards a neighbouring H", "isotope": "35Cl", "quadrupole_coupling_size_MHz": 2.36, "highest_NQR_line_MHz": 1.33}}}, "ground_state": {"method": "r²SCAN+rVV10", "program": "dft", "energy_above_hull_meV_per_atom": 410, "magnetic_order": "none"}, "notes_on_the_results": {"notes": ["By Löwdin's projections, Cl1's p orbital along the axis of Vzz holds 1.23 electrons, and the two across it 1.94 each on average; Cl2's p orbital along the axis of Vzz holds 1.24 electrons, and the two across it 1.94 each on average; Cl3's p orbital along the axis of Vzz holds 1.25 electrons, and the two across it 1.94 each on average. These counts move charge from anions to cations, so they compare only between sites with like neighbours, and to about 0.03 electron. In our tests such counts followed large changes of a gradient, but not always those of about 10%.", "Where the asymmetry is near 1, Vzz's sign and axis say little.", "The remaining notes are on the crystal's structure and ground state.", "The crystal's relaxation moved far from the starting structure.", "Its volume ends 7% smaller than in the measured structure from which it began. The calculation leaves out thermal and zero-point expansion."]}, "run_times": {"this_property": ["r²SCAN+rVV10 single point with electric field gradients (80 atoms, 48 k-points): 35 s on 16 vCPUs (AMD EPYC).", "r²SCAN+rVV10 single point (80 atoms, 48 k-points): 56 s on 16 vCPUs (AMD EPYC).", "Together these used 24 vCPU-minutes."]}}